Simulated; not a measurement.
{"formula": "RbCuPS4", "space_group": "I4/mcm", "property": "relaxed structure and formation energy", "method": {"name": "r²SCAN+rVV10", "program": "dft"}, "notes": ["A learned potential took the relaxation's first steps, and DFT finished it. No distortion of lower symmetry was looked for, except any that an order of spins or orbitals brings, so the crystal may be unstable against one.", "The hull is built from a list of measured and predicted phases of these elements, in the same method. Most of those were relaxed by a learned potential and then loosely by DFT, which in a few left the potential's cell as it was.", "In our tests the cohesive energies of 22 transition metals missed by 0.4 eV per atom on average, and a compound carries its elements' errors in proportion.", "The formation energy is relative to bcc Rb, fcc Cu, black P (measured enthalpies usually start from red P or else from white P, which lies higher) and orthorhombic S₈.", "Our list of phases has no other structure of this formula, so none was compared.", "Its gap is called direct or indirect in the zone of the magnetic cell, which is twice as large as the crystal's primitive cell and folds its bands.", "Without a U, the gap in r²SCAN+rVV10 of a compound with moments on an open d shell can be several times too narrow.", "r²SCAN+rVV10 can choose the wrong magnetic order, or give one to a crystal that really has none."], "structure": {"cell": {"a": 8.111, "c": 12.01}, "sites": [["Rb", "4a", 0, 0, 0.25], ["Cu", "4d", 0, 0.5, 0], ["P", "4b", 0, 0.5, 0.25], ["S", "16l", 0.1368, 0.6368, 0.1402]], "relaxed_in": "r²SCAN+rVV10", "before_relaxation": {"source": "a calculated one from the Open Quantum Materials Database", "space_group": "I4/mcm", "cell": {"a": 8.25, "c": 12.091}, "sites": [["Rb", "4a", 0, 0, 0.25], ["Cu", "4d", 0, 0.5, 0], ["P", "4b", 0, 0.5, 0.25], ["S", "16l", 0.1353, 0.6353, 0.1408]]}}, "values": {"formation_energy_eV_per_atom": -0.645, "energy_above_hull_meV_per_atom": 30, "cohesive_energy_eV_per_atom": 3.62, "band_gap_eV": 0.75, "gap_is_direct": false, "least_direct_gap_eV": 0.78, "density_g_per_cm3": 2.59, "volume_Å3_per_atom": 28.22, "magnetic_order": "antiferromagnetic", "kind_of_order_is_decided_in_this_method": true, "net_moment_μB_per_formula_unit": 0.0, "dimensions_of_bonding": 3, "is_polar": false, "nearest_neighbours_Å": {"P–S": 2.05, "Cu–S": 2.3, "Rb–S": 3.41}, "neighbours": {"Rb": "8 S at 3.41 Å", "Cu": "4 S at 2.30 Å [CuS₄ square, angles 86 to 94°]", "P": "4 S at 2.05 Å", "S": "1 P at 2.05 Å, 1 Cu at 2.30 Å (P–S–Cu 87°) and 2 Rb at 3.41 Å"}, "lowest_mixture_of_other_formulas": [{"formula": "Rb2P2S6", "space_group": "Immm", "share_of_atoms": 0.357, "formation_energy_eV_per_atom": -0.821, "structure_is_from": "the Materials Project"}, {"formula": "Rb3CuP2S7", "space_group": "P2_1/c", "share_of_atoms": 0.309, "formation_energy_eV_per_atom": -0.904, "structure_is_by_analogy": true}, {"formula": "Cu3PS4", "space_group": "Pmn2_1", "share_of_atoms": 0.191, "formation_energy_eV_per_atom": -0.376, "structure_is_from": "the Materials Project"}, {"formula": "CuS2", "space_group": "Pnnm", "share_of_atoms": 0.143, "formation_energy_eV_per_atom": -0.214, "structure_is_from": "the Materials Project"}], "energy_above_that_mixture_meV_per_atom": 30}, "notes_on_the_results": {"notes": ["Through its 4 S, Cu shares edges with 2 P. Through its 4 S, P shares edges with 2 Cu. That count leaves out Rb.", "The relaxed crystal is itself among the listed phases, one from OQMD."], "on_the_method": {"known_error": "On compounds with a large volume per atom in our tests, it missed measured formation enthalpies by 0.06 eV per atom and volumes by 1.7% on average. Its competing phases and elements may have used any of our builds. Put on one zero, their energies agreed within 0.13 meV per atom in nine of ten, but about one magnetic run in fifty ended in another state."}}, "run_times": {"relaxation_and_ground_state": ["The learned potential PET-MAD, first guess at the structure, which DFT may not use (14 atoms): 19 s on 4 vCPUs (AMD EPYC).", "r²SCAN+rVV10 single point, 3 runs (14 atoms): from 13 s (72 k-points, light settings) to 24 s (72 k-points, spin-polarised, light settings) on 4 vCPUs (Intel Xeon), summing to 56 s.", "r²SCAN+rVV10 single point, 11 runs (spin-polarised): from 7 s (14 atoms, 72 k-points, light settings) to 30 s (28 atoms, 64 k-points, light settings) on 16 vCPUs, summing to 2.5 min.", "r²SCAN+rVV10 relaxation (14 atoms, 75 k-points, spin-polarised, 5 steps): 9 s on 16 vCPUs (AMD EPYC).", "r²SCAN+rVV10 single point with band energies, 4 runs (28 atoms, 75 k-points, spin-polarised): from 14 s (bands at 10 k-points) to 28 s (bands at 43 k-points) on 16 vCPUs (AMD EPYC), summing to 83 s.", "Together these used 69 vCPU-minutes."]}}